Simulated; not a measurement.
{"formula": "BaPdAuAl2", "space_group": "P4/nmm", "property": "Mössbauer parameters", "of": {"nucleus": "197Au"}, "method": {"name": "r²SCAN", "program": "dft", "known_error": "Those of linear gold(I) were 11 to 38% too small, and those of square-planar gold(III) up to 1.9 mm/s off, most of all where the measured one is near zero."}, "notes": ["Spin–orbit coupling is left out, which can move the gradients at and beside Au. In our tests it moved some heavy elements' by next to nothing, and Bi's in Bi₂Se₃ by over half.", "The line was fitted to shifts from −1.47 to +2.45 mm/s, so one outside that range may be further off."], "values": {"sites": {"Au": {"isomer_shift_mm_per_s": null, "quadrupole_splitting_mm_per_s": -0.12, "Vzz_1e21_V_per_m2": -1.13, "asymmetry": 0, "Vzz_axis": "along c (towards a neighbouring Al)"}}}, "structure": {"origin_choice": 2, "cell": {"a": 4.579, "c": 10.524}, "sites": [["Ba", "2c", 0.25, 0.25, 0.2432], ["Pd", "2a", 0.75, 0.25, 0], ["Au", "2c", 0.25, 0.25, 0.6285], ["Al", "2b", 0.75, 0.25, 0.5], ["Al", "2c", 0.25, 0.25, 0.8945]], "relaxed_in": "r²SCAN", "starting_structure": "a calculated one from the Open Quantum Materials Database"}, "ground_state": {"method": "r²SCAN", "program": "dft", "energy_above_hull_meV_per_atom": 102, "magnetic_order": "none"}, "notes_on_the_results": {"notes": ["The parameters are for atoms at rest. Velocities are for the γ ray of 77.3 keV. The splitting has the sign of eQVzz, for the ground level's tabulated quadrupole moment Q of +547 mb (Stone, IAEA, INDC(NDS)-0833, 2021).", "At Au the isomer shift comes out as +5.29 mm/s.", "At Au, a coarser mesh of k-points changes the quadrupole splitting by 0.01 mm/s.", "By Löwdin's projections in the DFT code, Au's d orbitals hold 9.57 electrons, and dxy + dx²−y² − (dxz + dyz)/2 − dz² is −0.02, with z along the axis of Vzz. These counts move charge from anions to cations, so they compare only between sites with like neighbours, and to about 0.03 electron. A positive imbalance makes Vzz more positive, but uneven p orbitals, which aren't counted, often outweigh it.", "The isomer shift is against a source in Pt, from the density at the nucleus by a straight line that is fitted to the measured shifts of 12 sites. It misses those by nearly a fifth of their range, so the shift isn't given as a value."]}, "run_times": {"this_property": ["r²SCAN single point with electric field gradients (10 atoms, 1,800 k-points): 86 s on 4 vCPUs (Intel Xeon).", "r²SCAN single point with electric field gradients on a coarser k-mesh as a check (10 atoms, 800 k-points): 20 s on 4 vCPUs (Intel Xeon).", "r²SCAN single point (10 atoms, 384 k-points): 12 s on 4 vCPUs (AMD EPYC).", "Together these used 7.9 vCPU-minutes."]}}